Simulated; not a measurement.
{"film": "amorphous In–Ti oxide (In:Ti = 5:1)", "defect": "an oxygen vacancy", "series": "Oxygen vacancies in amorphous In–Ti oxide (In:Ti = 5:1), from site to site", "method": "Plane-wave PAW DFT in our DFT code, at the one k-point (¼, ¼, ¼) and at the film's own fixed lattice. r²SCAN found the structures, with the middle of a smooth cutoff at 330 eV in the searches and then at 540 eV. HSE06, DD-PBE0 and HISS are single points at those structures, at 510 eV. DD-PBE0 has 1/ε∞ = 0.24 of exact exchange, by the film's calculated ε∞, and HISS is a double range-separated hybrid. An even number of electrons was relaxed without spin, and then tested for a lower magnetic state in r²SCAN, but in the hybrids' single points only at saddles with a narrow gap, and where Ti has about a fifth or more of r²SCAN's highest filled level. \"HSE06, relaxed\" is no single point, but has each structure converged again in HSE06. At each charge DFT relaxed starting structures about the site, and for a full shell that stayed there a learned potential proposed more. The lowest form at the site was taken, which needn't be the lowest in the cell. Where hops were searched, it then settled, step by step, into any lower minimum that it reaches with its electrons kept, either over less than 0.2 eV or, if that minimum is no hop away, by a way no higher than its lowest hop. Values are for the settled form unless they say otherwise. No search was made for single electrons on one or two Ti ions, which r²SCAN may not hold. A vacancy lies at that O site of the perfect film which is left over when all O are matched to those by the least movement, so it can move while trapped electrons stay on some of the same metals. An ionised one often settles at another site, and its main level then includes that move. Annealing, which wasn't done, would let an ionised one find lower sites and the glass close up further about it, and so raise its levels. Where no other start held two electrons, some moved metals or an O by 1 to 3 Å to make room for them, and how fast such a form arises is unknown. A formation energy has the Fermi level at the conduction edge, counts O from ½O₂ and H from ½H₂ at rest, and has Kumagai and Oba's correction for a charge's images. A level (q/q′) is the Fermi level at which those charges tie. Levels are counted from the same method's conduction edge in the perfect cell, with its atoms at rest, so a negative one is in the gap and a positive one in the band. That edge is at Γ, from a 2×2×2 mesh. Electrons that spread over more than a quarter of the atoms are the band's, and give no value. Atoms' shares and charges, lengths and harmonic wavenumbers are r²SCAN's. A free energy adds the ideal gas and three modes for each atom that comes or goes, and no other change in the film's vibrations or edges. To see whether the glass itself had relaxed, each full shell's form was undone, with any missing O put back in the best of up to 25 holes. A form one hop away wasn't, and may include such a gain. It's the end of one of the lowest few hops, and others may end lower. A metal counts as bonded to O and to H within 2.65 and 2.45 Å for In and 2.55 and 2.3 Å for Ti. A bond to O is broken or made if it passes that by 0.15 Å on both sides. Coordinates are in Å from the O, the vacant site, the H or the middle of two H.", "film's_making": "The film is modelled by 6 cubic and periodic cells of 155 atoms, with no surface and no hydrogen of their own. They're fully oxidised (In at +3, Ti at +4), so no cation dopes them, and they have no carriers. A learned potential cooled each from a melt, at 30 K/ps from 1,900 to 700 K, at no pressure. Its cations began mixed at random, and cells so small can't show whether they would separate. 1 more of this film's cells was dropped for beginning to crystallise. r²SCAN relaxed the cells to zero pressure, though a cube keeps a shear stress, mostly of 1 to 2 GPa, and aged them: it put a vacancy (neutral, and +2) or a proton at each O, or a hydride beside each metal atom, relaxed, undid that and relaxed again, and kept forms that were over 0.04 eV lower with no O–O or metal–metal bond. A wider search can still find lower ones. A sputtered or ALD film isn't made so, and its structure may differ.", "known_errors": "A random sample of defects was repeated, across some tens of amorphous oxides of In or Sn with various other cations. At the same structures, 34 r²SCAN levels differed in VASP by 0.03 eV, and 70 formation energies by 0.05 (root mean squares; 2 and 4% of the gap). From each method's conduction edge, 136 levels lay on average 0.53 eV higher in r²SCAN than in the RPA with G₀W₀'s edge, and 0.38 higher in HSE06 (20 and 14% of G₀W₀'s gap). DD-PBE0's and HISS's differed from the RPA's by 2 and 4% of it (root mean squares), though their gaps are 19 and 23% wider. None of those was a one-electron level, or that of a hydroxyl's own search. The following tests are of the same methods in amorphous In–Ga–Zn oxides, and not in this film. At 34 sites r²SCAN's search was repeated with twice the effort and another seed. Of their 60 forms, 49 kept their energy within 0.05 eV. Seven came out lower, by up to 0.4 eV (about 30% of r²SCAN's gap), and four higher, by up to 0.75. Forms in five compositions were relaxed again in cells eight times as large, in r²SCAN at the lower cutoff and with no new search. Some bare vacancies then gave their electrons to the band, and fell by 0.4 to 1.5 eV (30% of r²SCAN's gap or more), so the small cell can hold forms that a film wouldn't. They were all three neutral ones whose filled level lay within 0.3 eV of the conduction edge, three of 13 from there to 0.7, and seven of nine at +1 within 0.6, but none of 13 deeper forms. With electrons kept at the defect, 39 levels moved by 0.05 eV (root mean square; 4% of that gap), and 81 formation energies by 0.06, but 20 others, in which more than five atoms move over 0.5 Å, by 0.18 (15%). Where the ionised vacancy barely stays at its site, how far it settles depends on the search. ", "lab_check": "Nothing that this method gives for defects in this film has been checked against measurements. Against six measured amorphous oxides with Sn or Mg, HSE06's gaps were on average 31% too narrow, and HISS's and DD-PBE0's 12 and 15% off (root mean squares). What follows is of the same method in oxides of In, Ga and Zn alone. We found no measured thermodynamic level or formation energy of this defect in an amorphous film, so those and their trends with composition are unchecked. In crystalline ZnO, each method makes the vacancy deep, with no stable +1 charge, as is observed. Its filled level's depth there was 32% (1.0 eV) less than its absorption peak's energy in HSE06, which misses our bar of 0.8 eV, and 9 to 11% less in DD-PBE0 and HISS. With no bar set, 53 neutral vacancies' filled levels in amorphous InGaZnO₄ were compared with the mean optical depths of states in two sorts of transistor, which were put down to vacancies only by comparison with DFT. On average HSE06's were 17 and 31% too shallow, DD-PBE0's 36 and 13% too deep, and HISS's within 15%. HSE06's gap of amorphous InGaZnO₄ is 21% under measured ones, and DD-PBE0's and HISS's are 8 to 9% over.", "cell": {"atoms": "In50 Ti10 O95", "side_Å": 12.73, "film's_density_g/cm³": 6.37}, "site": "cell 2, site 94 (In4), an O that was chosen at random, apart from its cell's others", "that_O_in_the_perfect_film": {"its_metals_(and_how_many_O_each_has)": "In at 2.12 Å (5 O), In at 2.14 Å (5 O), In at 2.15 Å (6 O), In at 2.24 Å (5 O)", "Bader_charge_e": -1.31, "electron's_potential_energy_over_the_mean_at_O_eV": -0.01, "atoms_within_3.5_Å_xyz": "O 0.00 0.00 0.00; In 0.98 -1.46 -1.18; In 1.08 1.23 1.37; In -1.72 1.27 -0.21; In -0.68 -1.39 1.62; O -2.50 -0.76 0.63; O -1.08 1.73 1.88; O 0.78 -2.61 0.60; O -0.13 2.66 -0.87; O 0.69 -0.23 2.81; O 2.55 1.62 -0.05; O 1.67 -0.07 -2.57; In 1.26 1.86 -2.13; O -2.44 0.26 -2.00; O -0.56 -2.26 -2.19; In -2.42 -1.79 -1.42"}, "cell's_gap_eV": {"r²SCAN": 1.69, "HSE06": 2.64, "DD-PBE0": 3.26, "HISS": 3.56, "HSE06, relaxed": 2.69}, "calculated_static_permittivity_in_the_correction": 18.1, "charges": [{"charge": "+2", "starting_structures": "26, of which 5 went to another place or bonding", "has_settled_at_another_O_site": {"its_metals_(and_how_many_O_each_has)": "In at 2.14 Å (6 O), In at 2.14 Å (5 O), In at 2.16 Å (5 O)", "Bader_charge_e": -1.3, "electron's_potential_energy_over_the_mean_at_O_eV": 0.66}, "from_the_chosen_site_Å": 2.79, "film's_change": {"furthest_move": "O by 2.51 Å", "move_over_0.5_Å": "1 O and 2 In", "bonds_broken": "2 In–O", "bonds_made": "4 In–O"}, "atoms_within_3.5_Å_xyz": "In 0.25 1.29 -1.80; In 2.34 -0.39 0.13; O -0.80 2.35 -0.40; O -0.54 -2.47 0.38; O 1.85 0.01 -1.88; O 1.52 -0.64 2.22; In -1.89 1.53 1.36; O 2.24 1.65 0.62; In -0.31 -1.70 2.33; O -1.28 0.31 -2.63; O -1.52 -0.06 2.59; O 2.02 -2.46 -0.12; O -2.92 -1.11 -0.95; O -0.13 2.42 2.34", "formation_energy_eV": {"r²SCAN": 2.71, "HSE06": 2.76, "DD-PBE0": 3.34, "HISS": 3.73, "HSE06, relaxed": 2.8}, "of_which_the_images'_correction_in_r²SCAN_eV": 0.32, "a_lower_form_one_hop_away": {"hop": "the vacancy moves", "barrier_in_r²SCAN_eV": 0.63, "formation_energy_eV": {"r²SCAN": 2.5, "HSE06": 2.48, "DD-PBE0": 3.07, "HISS": 3.37, "HSE06, relaxed": 2.55}}, "formation_energy_at_the_chosen_site,_before_it_settles_eV": {"r²SCAN": 3.36, "HSE06": 3.48, "DD-PBE0": 4.06, "HISS": 4.53, "HSE06, relaxed": 3.48}}, {"charge": "+1", "starting_structures": "3, of which 3 gave electrons to the conduction band", "no_form": "r²SCAN found none here, and the hybrids weren't tried."}, {"charge": "0", "starting_structures": "39, of which 9 gave electrons to the conduction band", "trapped_electrons": {"of_the_highest_filled_level": "In with 4 O has 14% (and gains 0.49 e), In with 4 O has 11% (and gains 0.40 e), In with 5 O has 5% (and gains 0.17 e)", "closest_of_those_metals": "In–In at 3.08 Å, against 3.22 in the perfect film"}, "film's_change": {"furthest_move": "In by 0.36 Å", "bonds_made": "1 In–O"}, "atoms_within_3.5_Å_xyz": "In 0.87 -1.14 -1.01; In 0.98 1.15 1.17; In -1.76 1.30 -0.24; In -0.89 -1.43 1.91; O 0.65 -2.37 0.73; O -2.41 -0.74 0.61; O -1.12 1.71 1.81; O -0.12 2.63 -0.87; O 0.60 -0.15 2.81; O 2.57 1.62 -0.13; O -0.48 -2.17 -2.13; O 1.61 0.00 -2.64; O -2.42 0.27 -2.00; In 1.28 1.95 -2.20; In -2.38 -1.79 -1.41", "trapped_electrons'_Kohn–Sham_level_eV": {"r²SCAN": -0.31, "HSE06": -0.7, "DD-PBE0": -1.28, "HISS": -1.04, "HSE06, relaxed": -0.91}, "formation_energy_eV": {"r²SCAN": 3.81, "HSE06": 3.68, "DD-PBE0": 3.68, "HISS": 4.32, "HSE06, relaxed": 3.65}}], "level_(+2/0)_from_the_conduction_edge_eV": {"r²SCAN": 0.55, "HSE06": 0.46, "DD-PBE0": 0.17, "HISS": 0.29, "HSE06, relaxed": 0.43}, "that_level_with_the_lower_forms_one_hop_away_eV": {"r²SCAN": 0.65, "HSE06": 0.6, "DD-PBE0": 0.31, "HISS": 0.47, "HSE06, relaxed": 0.55}, "stable_charge_at_the_conduction_edge,_before_any_hop": {"r²SCAN": "+2", "HSE06": "+2", "DD-PBE0": "+2", "HISS": "+2", "HSE06, relaxed": "+2"}, "those_methods_agree_on_it": true, "levels_with_every_charge_at_the_chosen_site_eV": {"(+2/0)": {"r²SCAN": 0.23, "HSE06": 0.1, "DD-PBE0": -0.19, "HISS": -0.11, "HSE06, relaxed": 0.08}}, "repeats": [{"method": "Exact exchange with RPA correlation in our DFT code, on r²SCAN's orbitals, with a screening cutoff of 200 eV and at the same k-point and structures. The program warns of so coarse a mesh, but in one InGaZnO₄ cell a 2×2×2 one moved a level and two barriers by under 0.01 eV (about 1% of a barrier). The gap and the edge are G₀W₀'s, on r²SCAN, with a 2×2×2 mesh and a screening cutoff of 100 eV, and the images' correction is r²SCAN's.", "cell's_gap_eV": 2.81, "level_(+2/0)_from_the_conduction_edge_eV": 0.18}], "notes": ["At charge 0, r²SCAN's search found a way under 0.2 eV high on which it gives electrons to the conduction band."], "note_on_the_runs": "A run of rough relaxations has up to four, with the time of all and the steps of the longest.", "run_times": ["rough r²SCAN relaxations of a search, in our DFT code, 25 runs (154 to 155 atoms): 60 to 1,210 s each on 4 vCPUs (AMD EPYC, Intel Xeon).", "relaxations with a learned potential, and not DFT, 2 runs (154 atoms): 8 to 9 s each on one shared H100.", "r²SCAN relaxation and single point, in our DFT code, 5 runs (154 to 155 atoms): 205 to 683 s each on 8 vCPUs (AMD EPYC, Intel Xeon).", "single points in HSE06, DD-PBE0, HISS, with the search for lower states, in our DFT code, 4 runs (154 to 155 atoms): 41 to 51 s each on one H100.", "HSE06 relaxation and single point, in our DFT code, 4 runs (154 to 155 atoms): 22 to 29 s each on one H100.", "the molecule O₂ in each method, in our DFT code (2 atoms): 331 s on 8 vCPUs (AMD EPYC 9755).", "r²SCAN force constants by finite differences, in our DFT code (155 atoms): 221 s on 8 vCPUs (AMD EPYC).", "single point with r²SCAN, then GW, in our DFT code (155 atoms): 38 s on one H100.", "single point with r²SCAN, then the RPA, in our DFT code, 2 runs (154 atoms): 89 to 91 s each on one H100.", "single points in r²SCAN, HSE06, DD-PBE0, HISS, with the search for lower states, in our DFT code (155 atoms): 115 s on one H100.", "single points in HSE06, with the search for lower states, in our DFT code (155 atoms): 35 s on one H100."]}